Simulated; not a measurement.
{"formula": "Ca2Zn3Ga", "space_group": "Cm", "property": "surface energy and work function", "of": {"face": "(0 0 1)", "terminations": ["Ca, with Zn at 0.12 Å beneath it as cut", "CaZn, with Ga at 0.97 Å beneath it as cut"]}, "method": {"name": "r²SCAN on a slab", "program": "dft", "known_error": "In our r²SCAN tests, work functions were 0.2 eV too low on average and up to 0.7 (37 faces of 16 crystals), and five elements' mean surface energies within 21% of measurement; compounds' are untested."}, "notes": ["The surface stress is rough: in our test on one face of a metal, it went from 0.8 to 1.9 N/m with the mesh and the thickness.", "The cut breaks 21.3 Ca–Zn (3.15 to 3.31 Å), 12.8 Ca–Ca (3.68 to 3.85 Å), 4.3 Ca–Ga (3.17 Å) and 4.3 Zn–Zn (2.67 Å) bonds per nm², for the two new faces together.", "The slab's two sides differ, so its energy and stress are their means, and any pair of numbers is in the order of the terminations.", "The slab is bare and stoichiometric. A learned potential (PET-OMat) chose its cut and starting positions, from which r²SCAN relaxed it, with its middle held. A reconstruction may have been missed, and no other thickness was tried."], "structure": {"cell": {"a": 10.524, "b": 4.453, "c": 7.29, "beta": 133.32}, "sites": [["Ca", "2a", 0, 0, 0], ["Ca", "2a", 0.0893, 0, 0.5924], ["Zn", "2a", 0.3797, 0, 0.5791], ["Zn", "2a", 0.3826, 0, 0.1856], ["Zn", "2a", 0.7097, 0, 0.0227], ["Ga", "2a", 0.709, 0, 0.4033]], "relaxed_in": "r²SCAN", "starting_structure": "a calculated one from the Materials Project", "slab": {"atoms": 18, "thickness_A": 15.9, "surface_cell": {"a": 4.45, "b": 5.71, "gamma": 112.9}}}, "values": {"mean_surface_energy_J_per_m2": 0.72, "work_function_eV": [2.83, 2.78], "mean_tensile_surface_stress_averaged_over_directions_N_per_m": 0.5, "outer_atoms_move_out_from_slab_middle_A": [{"Ca": 0.02}, {"Zn": -0.3, "Ca": 0.03}]}, "ground_state": {"method": "r²SCAN", "program": "dft", "energy_above_hull_meV_per_atom": 0, "magnetic_order": "none"}, "run_times": {"this_property": ["The learned potential PET-OMat, first guess at the structure, which DFT may not use (6 atoms): 7 s on 4 vCPUs (Intel Xeon).", "The learned potential PET-OMat, screening and relaxations of candidate slabs, 3 runs (at most 112 atoms): from 30 s (1 face) to 2.4 min (15 faces) on 16 vCPUs, summing to 3.5 min.", "r²SCAN relaxation in a fixed cell, 3 runs (cell with vacuum, 4 steps): from 27 s (18 atoms, 81 k-points) to 48 s (30 atoms, 25 k-points) on 16 vCPUs, summing to 2.0 min.", "r²SCAN single point, 6 runs: from 19 s (6 atoms, 13×13×13 k-mesh) to 56 s (30 atoms, 64 k-points, cell with vacuum) on 16 vCPUs, summing to 3.2 min.", "Together these used 2.3 vCPU-hours.", "These runs were for 3 cuts of its faces together."]}}